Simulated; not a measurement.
{"formula": "Na4ScPu3S8", "space_group": "R-3m", "property": "refractive index and optical absorption", "method": {"name": "r²SCAN by independent particles, moved to HSE06's gap, without excitons, local fields, phonons or spin–orbit coupling", "program": "dft", "known_error": "We have no test on magnets, and in our tests on 54 other crystals with direct gaps over 1.2 eV, it missed the refractive index measured below the gap by 3% on average."}, "notes": ["Spin–orbit coupling, which is left out, splits a partly filled f shell, and may change the gap and this spectrum markedly.", "The onsets share the error of HSE06's gap. We have no test on such magnets, and in our tests on four magnetic dioxides of actinides HSE06 missed the measured gap by 0.3 eV on average.", "Coordinates of k are in the reciprocal axes of the conventional cell.", "The remaining notes are on the crystal's structure and ground state.", "A partly filled 5f shell has several states in r²SCAN, and a calculation can end in one that is up to 0.1 eV per atom above the lowest, with another gap and another ranking of the magnetic orders.", "r²SCAN puts the filled 5f levels of plutonium too high and the empty ones too low, so the real gap may be much wider than r²SCAN's.", "With spin–orbit coupling a gap in r²SCAN is usually too narrow, so it needn't be nearer the real one than the gap without.", "r²SCAN can choose the wrong magnetic order, or give one to a crystal that really has none."], "caution": "Some of these results are doubtful; see the notes after them.", "structure": {"cell": {"a": 8.014, "c": 19.763}, "sites": [["Na", "3a", 0, 0, 0], ["Na", "9e", 0.5, 0, 0], ["Sc", "3b", 0, 0, 0.5], ["Pu", "9d", 0.5, 0, 0.5], ["S", "6c", 0, 0, 0.245], ["S", "18h", 0.1587, 0.8413, 0.5748]], "relaxed_in": "r²SCAN", "starting_structure": "a calculated one from the Alexandria database"}, "values": {"refractive_index_at_long_wavelengths": 2.34, "electronic_permittivity": 5.48, "refractive_index_at_589_nm": 2.79, "refractive_index_at_589_nm_by_polarisation": {"across c": 3.01, "along c": 2.29}, "birefringence_at_long_wavelengths": 0.306, "birefringence_at_589_nm": 0.714, "abbe_number": null, "onset_of_direct_absorption_at_1_per_μm_eV": 2.12, "onset_above_band_gap_eV": 0.0, "onset_of_direct_absorption_at_10_per_μm_eV": 2.26, "direct_absorption_at_589_nm_per_μm": 0, "efficiency_of_an_ideal_solar_cell_0.5_μm_thick_by_direct_absorption_percent": 20.0}, "ground_state": {"method": "r²SCAN", "program": "dft", "energy_above_hull_meV_per_atom": 9, "magnetic_order": "ferromagnetic", "kind_of_order_is_decided_in_this_method": false}, "notes_on_the_results": {"notes": ["Every transition is moved up by 1.41 eV, which makes the least direct gap 2.12 eV, as in HSE06. That is also its band gap. The calculated cell is nearly 4 copies of a smaller one, whose bands it folds together, so the least direct gap here may be an indirect gap of that smaller cell.", "The transition across r²SCAN's least direct gap, at a point near k = (0.25, 0.25, 0) in this cell's folded zone, is weak: its Kane energy 2|p|²/m is 0.01 eV, as a mean over polarisations (0.02 across c and 0.00 along c). No transition at that point up to 3.0 eV higher has a mean Kane energy of 1 eV.", "The polarisations' onsets lie close together: their spread, from where one reaches 1 per μm to where all do, is 0.01 eV.", "Up to 9 eV, the mean ε₂, smoothed by 0.1 eV, has peaks of 1.8 at 2.4 eV, 4.4 at 3.1 eV, 5.3 at 5.1 eV and 5.4 at 6.5 eV.", "The mean index doesn't rise from 656 nm to 486, where it is 2.56 and 2.54, so it has no Abbe number.", "Sunlight (AM1.5G) offers 12.1 mA/cm² above the band gap of 2.12 eV, of which a film 500 nm thick on a mirror, with no reflection at its front, absorbs 11.9. With only the radiative loss of a perfect absorber with that gap, a film's efficiency would be 20.0%. That is as uncertain as the absorption near the edge.", "The shift exceeds the gap that it corrects, so the strength of the absorption near the edge is uncertain. Where that absorption is strong, the index is uncertain too, even at long wavelengths. In a magnet one shift for all transitions is crude, and those within an ion's own shell, which colour many such crystals, are missing. With Pu, spin–orbit coupling could lower the edge by anything from almost nothing to about 1.2 eV, and no value from this spectrum is corrected for that. If p, d or f levels of Pu form a band edge, spin–orbit coupling mixes them, which can brighten a weak or forbidden transition, though not one that parity forbids. r²SCAN misplaces the f levels of Pu, so the transitions from or to them are unreliable.", "The remaining notes are on the crystal's structure and ground state.", "The ground state's moments on plutonium are the spins alone, without the orbital moments that spin–orbit coupling brings. The real moments on plutonium, and their order, may be quite different, or they may vanish.", "The magnetic order is undecided, since the lowest states are too close to rank with confidence."]}, "run_times": {"this_property": ["HSE06 single point with band energies, 2 runs (16 atoms, 3×3×3 k-mesh, bands at 7 k-points, spin-polarised): 4.4 to 6.4 min each on 16 vCPUs (Intel Xeon).", "PBEsol+U single point, 2 runs (16 atoms, 2×2×2 k-mesh, spin-polarised): 11 to 19 s each on 4 vCPUs (Intel Xeon).", "PBEsol+U search for the lowest filling of the orbitals (16 atoms, 2×2×2 k-mesh, spin-polarised, light settings): 59 s on 4 vCPUs (Intel Xeon).", "r²SCAN single point with independent-particle optics, 2 runs (16 atoms, 128 k-points, spin-polarised): 31 s (1 k-point for the optics, 65 empty bands) and 5.5 min (110 empty bands, k·p interpolation between the k-points) on 16 vCPUs (Intel Xeon).", "Together these used 4.6 vCPU-hours."]}}